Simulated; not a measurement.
{"formula": "MgVCl4", "space_group": "P2/m", "property": "magnetocrystalline anisotropy and orbital moments", "method": {"name": "r²SCAN with spin–orbit coupling, in the projected form, by second variation", "program": "dft", "known_error": "On insulators with first-row d³ or high-spin d⁵ ions in our tests, it missed the measured anisotropy by up to 0.35 meV per magnetic atom. On eight of those in the DFT code, second variation missed by up to 0.13 meV, which was half of that crystal's measured value, and gave the wrong sign for one with a tiny anisotropy. r²SCAN has no unique form for spins that can tilt. On 60 random magnets with small cells, in the DFT code but with older PAW data and coarser k-meshes, the spin–orbit part in its multicollinear form, which we trust less, differed from the projected form's by a median of 21%, and had the other sign for 6. In the projected form, second variation came within 10% of self-consistent runs for 56 of the 58 of those that had both."}, "notes": ["Spin–orbit coupling is added to the collinear state by second variation. In r²SCAN the spin moments within atomic spheres are V ±2.47 μB. This calculation leaves out the U, so its moments and gap differ from the ground state's. Without spin–orbit coupling, and on a rough k-mesh, the gap is about 2.8 eV.", "The anisotropy is for 0 K, and includes the dipolar energy. We haven't tested the orbital moments against measurements.", "The remaining notes are on the crystal's structure and ground state.", "In our tests on five chlorides and bromides, the gap in r²SCAN with a U was up to 1.5 eV too narrow.", "r²SCAN+U+rVV10 can choose the wrong magnetic order, or give one to a crystal that really has none."], "structure": {"cell": {"a": 6.268, "b": 3.596, "c": 5.807, "beta": 89.79}, "sites": [["Mg", "1a", 0, 0, 0], ["V", "1e", 0.5, 0.5, 0], ["Cl", "2m", 0.3331, 0, 0.7626], ["Cl", "2n", 0.1667, 0.5, 0.2364]], "relaxed_in": "r²SCAN+U+rVV10 (U = 1 eV on V)", "starting_structure": "a calculated one from the Alexandria database"}, "values": {"anisotropy_constant_MJ_per_m3": 0.017, "anisotropy_energy_meV_per_magnetic_atom": 0.014, "easy_axis": "[−0.01 0 1]", "hard_axis": "b", "direction_is_clear_of_the_known_error": false, "orbital_moments_μB": {"spins along [−0.01 0 1]": {"V": -0.022}, "spins along a": {"V": -0.022}}}, "ground_state": {"method": "r²SCAN+U+rVV10", "program": "dft", "energy_above_hull_meV_per_atom": 0, "magnetic_order": "antiferromagnetic"}, "notes_on_the_results": {"notes": ["In the calculated order, spins are opposed in all of the V–V pairs at 3.60 Å. The real crystal's pattern can be another.", "The easiest direction comes out as [−0.01 0 1]. Spins along a cost 0.0136 meV per magnetic atom more, and along b, the hardest, 0.0375. The barrier between the first two is K = 0.0167 MJ/m³. K is less than semilocal functionals usually miss by in an insulator, so which direction is easier isn't settled.", "In meV per magnetic atom, the energy along a less that along [−0.01 0 1] is made of +0.0170 from spin–orbit coupling in second variation and −0.0033 from the dipolar fields between the atoms (without a sample's shape). Half the change in each element's spin–orbit energy is Mg +0.0000, V +0.0143, Cl +0.0027. That splits what two elements cause together equally between them, and would add up to the first part if second order were exact.", "Orbital moments are means over a site's atoms, projected on orthogonalised (Löwdin) atomic orbitals, in second variation, and positive where parallel to the atom's spin.", "The dipolar part is summed over the spin density of the run without spin–orbit coupling. It leaves out each atom's field on itself, taking an atom to be all the points that lie nearest to it. With touching spheres as the atoms, it would be −0.0022 meV per magnetic atom, in place of −0.0033.", "In its projected form, r²SCAN sees the spin density only along the direction that is being tested, so a tilt of the spins away from that direction has no exchange field.", "The finest k-mesh has 288 points, with a smearing of 0.05 eV. The directions are compared by their free energies at that smearing. The PAW data and the cutoff, of 429 eV, are the defaults of the DFT code."]}, "run_times": {"this_property": ["r²SCAN single point (12 atoms, 36 k-points, spin-polarised): 6 s on 4 vCPUs (Intel Xeon).", "NumPy and SciPy, dipolar sum over the spin density: 4 s on 4 vCPUs (Intel Xeon).", "r²SCAN single point with force-theorem magnetic anisotropy, continued from the converged state, 2 runs (12 atoms, 36 k-points, spin-polarised): 22 s and 60 s (288-point k-mesh for the non-self-consistent bands) on 4 vCPUs (Intel Xeon).", "Together these used 6.1 vCPU-minutes."]}}